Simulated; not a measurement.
{"formula": "PbZrO3", "space_group": "I4/mcm", "property": "surface energy and band edges", "of": {"face": "(1 0 1)", "terminations": ["PbO, with O at 0.26 Å beneath it as cut", "O, with Zr at 0.93 Å beneath it as cut"]}, "method": {"name": "r²SCAN on a slab", "program": "dft"}, "notes": ["The cut breaks 13.5 Pb–O (2.64 to 2.90 Å) and 10.1 Zr–O (2.10 Å) bonds per nm², for the two new faces together.", "The slab's two sides differ, so its energy and stress are their means, and any pair of numbers is in the order of the terminations.", "The slab is bare and stoichiometric. A learned potential (PET-OMat) chose its cut and starting positions, from which r²SCAN relaxed it, with its middle held.", "The values leave out spin–orbit coupling.", "The remaining notes are on the crystal's structure and ground state.", "The gap in r²SCAN is typically 20 to 30% too narrow, by our tests.", "With spin–orbit coupling a gap in r²SCAN is usually too narrow, so it needn't be nearer the real one than the gap without."], "caution": "Some of these results are doubtful; see the notes after them.", "structure": {"cell": {"a": 5.807, "c": 8.388}, "sites": [["Pb", "4b", 0, 0.5, 0.25], ["Zr", "4c", 0, 0, 0], ["O", "4a", 0, 0, 0.25], ["O", "8h", 0.1956, 0.6956, 0]], "relaxed_in": "r²SCAN", "starting_structure": "a calculated one from the Open Quantum Materials Database", "slab": {"atoms": 50, "thickness_A": 23.9, "surface_cell": {"a": 5.81, "b": 5.87, "gamma": 119.6}}}, "values": {"mean_surface_energy_J_per_m2": null, "ionisation_energy_eV": null, "electron_affinity_eV": null}, "ground_state": {"method": "r²SCAN", "program": "dft", "energy_above_hull_meV_per_atom": 56, "magnetic_order": "none"}, "notes_on_the_results": {"notes": ["More than 3.5 Å below the face, neighbouring atoms move 0.5 Å against each other as the slab relaxes, so it may no longer be a piece of this crystal. So its figures are unreliable, and none is given as a value.", "The remaining notes are on the crystal's structure and ground state.", "Another structure of this formula, a measured one (COD 2003071) in space group Pbam, lies 22 meV per atom below the crystal."], "on_the_method": {"known_error": "None applies, since it gives no value."}}, "run_times": {"this_property": ["The learned potential PET-OMat, first guess at the structure, which DFT may not use (10 atoms): 13 s on 4 vCPUs (AMD EPYC).", "The learned potential PET-OMat, screening and relaxations of candidate slabs, 3 runs (at most 128 atoms): from 2.0 min (1 face) to 9.4 min (12 faces) on 16 vCPUs (AMD EPYC), summing to 14 min.", "r²SCAN single point, 7 runs (cell with vacuum): from 14 s (50 atoms, 16 k-points) to 38 s (100 atoms, 8 k-points) on 16 vCPUs (AMD EPYC), summing to 2.6 min.", "r²SCAN single point, 10 runs: from 8 s (10 atoms, 96 k-points) to 44 s (50 atoms, 16 k-points, cell with vacuum) on 4 vCPUs (AMD EPYC), summing to 3.4 min.", "r²SCAN relaxation in a fixed cell, 8 runs (cell with vacuum): from 11 s (30 atoms, 9 k-points, 7 steps) to 1.9 min (100 atoms, 6 k-points, 13 steps) on 16 vCPUs (AMD EPYC), summing to 4.7 min.", "r²SCAN single point with band energies, 4 runs (cell with vacuum): from 24 s (50 atoms, 16 k-points, bands at 17 k-points) to 2.1 min (100 atoms, 8 k-points, bands at 18 k-points) on 16 vCPUs (AMD EPYC), summing to 4.1 min.", "r²SCAN single point with band energies (10 atoms, 75 k-points, bands at 1 k-point): 6 s on 4 vCPUs (AMD EPYC).", "HSE06 single point with band energies (10 atoms, 75 k-points, bands at 3 k-points): 12 s on 16 vCPUs (AMD EPYC).", "HSE06 single point, 2 runs (30 atoms, 9 k-points, cell with vacuum): 35 to 37 s each on 16 vCPUs (AMD EPYC).", "Together these used 7.3 vCPU-hours.", "These runs were for 4 cuts of its faces together."]}}